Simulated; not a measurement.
{"material": "AlN/In₀.₀₆₂₅Al₀.₀₆₂₅Ga₀.₈₇₅N on Al₀.₀₆₂₅Ga₀.₉₃₇₅N(0001)", "family": "junctions of wurtzite nitrides and oxides", "design": {"substrate": "Al0.0625Ga0.9375N", "face": "0001", "first": "AlN", "second": "In0.0625Al0.0625Ga0.875N"}, "junction": "AlN/In₀.₀₆₂₅Al₀.₀₆₂₅Ga₀.₈₇₅N on Al₀.₀₆₂₅Ga₀.₉₃₇₅N(0001)", "substrate": "Al0.0625Ga0.9375N", "face": "0001", "method": "VASP. Each layer is strained to the substrate's lattice and relaxed in r²SCAN+rVV10. Its band edges are HSE06's, plus the shift that spin–orbit coupling gives the valence edge in r²SCAN. A superlattice of the two, relaxed in r²SCAN, lines them up. An alloy's conduction edge is the centre of its lowest unfolded valley.", "check_against_measurements": {"summary": "Against ten measured wurtzite junctions, all with GaN or ZnO as one side, changes in the barrier for holes were worse than predicting none. That comes from ScAlN on GaN, which missed a second-hand value (Jin et al., 2020, as quoted by Lonergan et al., 2026) by 0.79 eV. Our DFT code gives the same barrier within 0.01, and the cause is unchecked. Scandium was left out of these rules after that was seen. The other nine missed by 0.07 on average, where their measured barriers average only 0.11 and none is over 0.25, so they miss the bar too. Of four barriers for electrons, two came out at about half the measured value, and one at over twice it. Larger barriers are unchecked, and the gaps weren't scored.", "properties": {"barrier for electrons": {"bar": "missed, with only four measured junctions against the six needed, which were 0.18 eV off on barriers that average 0.33", "least_change_taken_as_resolved": "0.35 eV"}, "barrier for holes": {"bar": "missed, with an error in a change of 0.25 eV, or 0.09 without one junction with scandium, where predicting no change has 0.17 and the bar is half of that", "least_change_taken_as_resolved": "0.35 eV"}}, "failed": {"barrier for holes, counting one junction with scandium, which was then left out of the family": "an error in a change of 0.25 eV, against a bar of 0.09 and 0.17 for predicting no change"}}, "limits": "The atoms are at rest and the interfaces abrupt. Each layer is taken as coherent and uniform, whether or not it could be grown so. This method's gaps are mostly too small, by up to about 0.3 eV in cubic III–V compounds, 0.5 in cubic II–VI ones and 0.9 in ZnO, so it can close a narrow gap that is really open. On this polar face the layers' polarisation gives them fields. The barriers are the steps at the interfaces, without those. An alloy's small cell can split its top valence bands without any strain, which lifts its valence edge. The small cell also mixes the valleys, so the conduction edge can lie 0.3 eV above the cell's lowest level, and is then uncertain by about 0.1. The line-up is the mean over two cuts of the alloy's cell, of which the first is shown.", "definition": "A barrier is the step in energy that a carrier meets in passing from the first layer into the second, as the mean of the superlattice's two interfaces. For electrons it is the second layer's conduction edge less the first's, and for holes the first layer's valence edge less the second's.", "barriers_eV": {"HSE06": {"electrons": -1.482, "holes": -0.555}, "HSE06 with spin–orbit coupling": {"electrons": -1.482, "holes": -0.578}}, "alignment_as_calculated": "of type I, with both carriers in the second layer", "fields_along_0001_in_the_superlattices_layers_MV_per_cm": [6.9, -6.0], "first_layer": {"material": "AlN", "cell": "four atoms", "unstrained_a_by_Vegards_law_A": 3.102, "mean_strain_in_plane_percent": 2.42, "strain_along_growth_axis_percent": -1.46, "mean_tensile_stress_in_plane_GPa": 10.8, "mean_bond_lengths_A": {"Al–N": 1.911}, "band_gap_eV": {"HSE06": 5.114, "HSE06 with spin–orbit coupling": 5.115}, "HSE06_valleys_above_conduction_edge_eV": {"Γ": [-0.0], "U": [1.02, 1.02, 1.02], "K": [1.22], "M": [1.55, 1.55, 1.55]}, "r2SCAN_splitting_of_top_two_valence_bands_eV": 0.513, "structure_before_relaxing": {"cell_A": [[3.177, 0.0, 0.0], [-1.588, 2.751, 0.0], [0.0, 0.0, 4.899]], "symbols": ["Al", "N", "Al", "N"], "positions_A": [[-0.0, 1.834, 1.225], [-0.0, 1.834, 3.062], [1.588, 0.917, 3.674], [1.588, 0.917, 0.612]]}, "structure_after_relaxing": {"cell_A": [[3.177, 0.0, 0.0], [-1.588, 2.751, 0.0], [0.0, 0.0, 4.898]], "symbols": ["Al", "N", "Al", "N"], "positions_A": [[0.0, 1.834, 1.191], [-0.0, 1.834, 3.094], [1.588, 0.917, 3.64], [1.588, 0.917, 0.645]]}}, "second_layer": {"material": "In0.0625Al0.0625Ga0.875N", "cell": "one special quasirandom structure of 32 atoms", "unstrained_a_by_Vegards_law_A": 3.199, "mean_strain_in_plane_percent": -0.69, "strain_along_growth_axis_percent": 0.46, "mean_tensile_stress_in_plane_GPa": -3.0, "mean_bond_lengths_A": {"Al–N": 1.895, "Ga–N": 1.945, "In–N": 2.089}, "band_gap_eV": {"HSE06": 3.077, "HSE06 with spin–orbit coupling": 3.055}, "HSE06_valleys_above_conduction_edge_eV": {"Γ": [0.0], "U": [2.17, 2.17, 2.17], "K": [3.02], "M": [3.23, 3.25, 3.23]}, "r2SCAN_splitting_of_top_two_valence_bands_by_strain_and_the_cells_low_symmetry_eV": 0.01, "structure_before_relaxing": {"cell_A": [[6.354, 0.0, 0.0], [-3.177, 5.503, 0.0], [0.0, 0.0, 10.445]], "symbols": ["In", "N", "Ga", "N", "Ga", "N", "Ga", "N", "Ga", "N", "Al", "N", "Ga", "N", "Ga", "N", "Ga", "N", "Ga", "N", "Ga", "N", "Ga", "N", "Ga", "N", "Ga", "N", "Ga", "N", "Ga", "N"], "positions_A": [[-0.0, 1.834, 1.306], [-0.0, 1.834, 3.264], [1.588, 0.917, 3.917], [1.588, 0.917, 0.653], [-0.0, 1.834, 6.528], [-0.0, 1.834, 8.487], [1.588, 0.917, 9.14], [1.588, 0.917, 5.875], [-1.588, 4.586, 1.306], [-1.588, 4.586, 3.264], [-0.0, 3.668, 3.917], [-0.0, 3.668, 0.653], [-1.588, 4.586, 6.528], [-1.588, 4.586, 8.487], [-0.0, 3.668, 9.14], [-0.0, 3.668, 5.875], [3.177, 1.834, 1.306], [3.177, 1.834, 3.264], [4.766, 0.917, 3.917], [4.766, 0.917, 0.653], [3.177, 1.834, 6.528], [3.177, 1.834, 8.487], [4.766, 0.917, 9.14], [4.766, 0.917, 5.875], [1.588, 4.586, 1.306], [1.588, 4.586, 3.264], [3.177, 3.668, 3.917], [3.177, 3.668, 0.653], [1.588, 4.586, 6.528], [1.588, 4.586, 8.487], [3.177, 3.668, 9.14], [3.177, 3.668, 5.875]]}, "structure_after_relaxing": {"cell_A": [[6.354, 0.0, 0.0], [-3.177, 5.503, 0.0], [0.0, 0.0, 10.45]], "symbols": ["In", "N", "Ga", "N", "Ga", "N", "Ga", "N", "Ga", "N", "Al", "N", "Ga", "N", "Ga", "N", "Ga", "N", "Ga", "N", "Ga", "N", "Ga", "N", "Ga", "N", "Ga", "N", "Ga", "N", "Ga", "N"], "positions_A": [[0.0, 1.835, 1.342], [0.0, 1.874, 3.457], [1.604, 0.907, 3.959], [1.678, 0.86, 0.594], [0.0, 1.846, 6.519], [0.0, 1.837, 8.486], [1.6, 0.908, 9.108], [1.596, 0.916, 5.904], [-1.576, 4.588, 1.308], [-1.548, 4.566, 3.285], [0.0, 3.683, 3.958], [0.0, 3.774, 0.589], [-1.591, 4.58, 6.523], [-1.597, 4.578, 8.468], [-0.0, 3.684, 9.109], [0.0, 3.683, 5.849], [3.177, 1.823, 1.293], [3.177, 1.829, 3.259], [4.75, 0.907, 3.959], [4.676, 0.86, 0.594], [3.177, 1.845, 6.535], [3.177, 1.847, 8.479], [4.754, 0.908, 9.108], [4.758, 0.916, 5.904], [1.576, 4.588, 1.308], [1.548, 4.566, 3.285], [3.177, 3.668, 3.905], [3.177, 3.671, 0.666], [1.591, 4.58, 6.523], [1.597, 4.578, 8.468], [3.177, 3.671, 9.147], [3.177, 3.67, 5.86]]}}, "superlattice_before_relaxing": {"cell_A": [[6.354, 0.0, 0.0], [-3.177, 5.503, 0.0], [0.0, 0.0, 30.368]], "symbols": ["Al", "N", "Al", "N", "Al", "N", "Al", "N", "Al", "N", "Al", "N", "Al", "N", "Al", "N", "Al", "N", "Al", "N", "Al", "N", "Al", "N", "Al", "N", "Al", "N", "Al", "N", "Al", "N", "Al", "N", "Al", "N", "Al", "N", "Al", "N", "Al", "N", "Al", "N", "Al", "N", "Al", "N", "In", "N", "Ga", "N", "Ga", "N", "Ga", "N", "Ga", "N", "Al", "N", "Ga", "N", "Ga", "N", "Ga", "N", "Ga", "N", "Ga", "N", "Ga", "N", "Ga", "N", "Ga", "N", "Ga", "N", "Ga", "N", "In", "N", "Ga", "N", "Ga", "N", "Al", "N", "Ga", "N", "Ga", "N", "Ga", "N", "Ga", "N"], "positions_A": [[0.0, 1.834, 1.191], [0.0, 1.834, 3.094], [1.588, 0.917, 3.64], [1.588, 0.917, 0.645], [0.0, 1.834, 6.089], [0.0, 1.834, 7.992], [1.588, 0.917, 8.538], [1.588, 0.917, 5.543], [0.0, 1.834, 10.987], [0.0, 1.834, 12.889], [1.588, 0.917, 13.436], [1.588, 0.917, 10.441], [-1.588, 4.586, 1.191], [-1.588, 4.586, 3.094], [-0.0, 3.668, 3.64], [-0.0, 3.668, 0.645], [-1.588, 4.586, 6.089], [-1.588, 4.586, 7.992], [-0.0, 3.668, 8.538], [-0.0, 3.668, 5.543], [-1.588, 4.586, 10.987], [-1.588, 4.586, 12.889], [-0.0, 3.668, 13.436], [-0.0, 3.668, 10.441], [3.177, 1.834, 1.191], [3.177, 1.834, 3.094], [4.766, 0.917, 3.64], [4.766, 0.917, 0.645], [3.177, 1.834, 6.089], [3.177, 1.834, 7.992], [4.766, 0.917, 8.538], [4.766, 0.917, 5.543], [3.177, 1.834, 10.987], [3.177, 1.834, 12.889], [4.766, 0.917, 13.436], [4.766, 0.917, 10.441], [1.588, 4.586, 1.191], [1.588, 4.586, 3.094], [3.177, 3.668, 3.64], [3.177, 3.668, 0.645], [1.588, 4.586, 6.089], [1.588, 4.586, 7.992], [3.177, 3.668, 8.538], [3.177, 3.668, 5.543], [1.588, 4.586, 10.987], [1.588, 4.586, 12.889], [3.177, 3.668, 13.436], [3.177, 3.668, 10.441], [0.0, 1.835, 16.035], [0.0, 1.874, 18.15], [1.604, 0.907, 18.652], [1.678, 0.86, 15.287], [0.0, 1.846, 21.212], [0.0, 1.837, 23.179], [1.6, 0.908, 23.801], [1.596, 0.916, 20.597], [-1.576, 4.588, 16.001], [-1.548, 4.566, 17.978], [0.0, 3.683, 18.651], [0.0, 3.774, 15.282], [-1.591, 4.58, 21.216], [-1.597, 4.578, 23.161], [-0.0, 3.684, 23.802], [0.0, 3.683, 20.542], [3.177, 1.823, 15.986], [3.177, 1.829, 17.952], [4.75, 0.907, 18.652], [4.676, 0.86, 15.287], [3.177, 1.845, 21.228], [3.177, 1.847, 23.172], [4.754, 0.908, 23.801], [4.758, 0.916, 20.597], [1.576, 4.588, 16.001], [1.548, 4.566, 17.978], [3.177, 3.668, 18.598], [3.177, 3.671, 15.359], [1.591, 4.58, 21.216], [1.597, 4.578, 23.161], [3.177, 3.671, 23.84], [3.177, 3.67, 20.553], [0.0, 1.835, 26.485], [0.0, 1.874, 28.601], [1.604, 0.907, 29.102], [1.678, 0.86, 25.737], [-1.576, 4.588, 26.451], [-1.548, 4.566, 28.428], [0.0, 3.683, 29.101], [0.0, 3.774, 25.732], [3.177, 1.823, 26.436], [3.177, 1.829, 28.402], [4.75, 0.907, 29.102], [4.676, 0.86, 25.737], [1.576, 4.588, 26.451], [1.548, 4.566, 28.428], [3.177, 3.668, 29.048], [3.177, 3.671, 25.81]]}, "superlattice_after_relaxing": {"cell_A": [[6.354, 0.0, 0.0], [-3.177, 5.503, 0.0], [0.0, 0.0, 30.368]], "symbols": ["Al", "N", "Al", "N", "Al", "N", "Al", "N", "Al", "N", "Al", "N", "Al", "N", "Al", "N", "Al", "N", "Al", "N", "Al", "N", "Al", "N", "Al", "N", "Al", "N", "Al", "N", "Al", "N", "Al", "N", "Al", "N", "Al", "N", "Al", "N", "Al", "N", "Al", "N", "Al", "N", "Al", "N", "In", "N", "Ga", "N", "Ga", "N", "Ga", "N", "Ga", "N", "Al", "N", "Ga", "N", "Ga", "N", "Ga", "N", "Ga", "N", "Ga", "N", "Ga", "N", "Ga", "N", "Ga", "N", "Ga", "N", "Ga", "N", "In", "N", "Ga", "N", "Ga", "N", "Al", "N", "Ga", "N", "Ga", "N", "Ga", "N", "Ga", "N"], "positions_A": [[-0.0, 1.845, 1.174], [0.0, 1.84, 3.071], [1.586, 0.92, 3.641], [1.599, 0.914, 0.663], [0.0, 1.835, 6.095], [0.0, 1.834, 7.982], [1.588, 0.917, 8.546], [1.587, 0.918, 5.53], [0.0, 1.833, 11.004], [0.0, 1.831, 12.902], [1.603, 0.905, 13.436], [1.587, 0.917, 10.434], [-1.586, 4.585, 1.199], [-1.589, 4.584, 3.086], [0.0, 3.668, 3.646], [-0.0, 3.686, 0.609], [-1.588, 4.587, 6.094], [-1.587, 4.586, 7.982], [0.0, 3.667, 8.545], [0.0, 3.669, 5.533], [-1.593, 4.582, 10.988], [-1.597, 4.579, 12.872], [0.0, 3.684, 13.431], [0.0, 3.665, 10.434], [3.177, 1.839, 1.209], [3.177, 1.839, 3.092], [4.768, 0.92, 3.641], [4.755, 0.914, 0.663], [3.177, 1.834, 6.093], [3.177, 1.832, 7.981], [4.766, 0.917, 8.546], [4.767, 0.918, 5.53], [3.177, 1.838, 10.99], [3.177, 1.841, 12.876], [4.751, 0.905, 13.436], [4.767, 0.917, 10.434], [1.586, 4.585, 1.199], [1.589, 4.584, 3.086], [3.177, 3.671, 3.651], [3.177, 3.67, 0.636], [1.588, 4.587, 6.094], [1.587, 4.586, 7.982], [3.177, 3.668, 8.536], [3.177, 3.67, 5.537], [1.593, 4.582, 10.988], [1.597, 4.579, 12.872], [3.177, 3.668, 13.458], [3.177, 3.667, 10.42], [0.0, 1.834, 16.048], [0.0, 1.874, 18.173], [1.603, 0.906, 18.659], [1.68, 0.859, 15.312], [-0.0, 1.845, 21.208], [0.0, 1.837, 23.188], [1.6, 0.908, 23.791], [1.596, 0.915, 20.613], [-1.577, 4.585, 16.015], [-1.549, 4.565, 18.002], [-0.0, 3.683, 18.657], [0.0, 3.773, 15.303], [-1.591, 4.58, 21.215], [-1.597, 4.578, 23.168], [0.0, 3.684, 23.793], [-0.0, 3.683, 20.556], [3.177, 1.823, 16.004], [3.177, 1.828, 17.978], [4.751, 0.906, 18.659], [4.675, 0.859, 15.312], [3.177, 1.845, 21.226], [3.177, 1.846, 23.178], [4.754, 0.908, 23.791], [4.758, 0.915, 20.613], [1.576, 4.585, 16.015], [1.549, 4.565, 18.002], [3.177, 3.668, 18.606], [3.177, 3.669, 15.374], [1.59, 4.58, 21.215], [1.597, 4.578, 23.168], [3.177, 3.671, 23.828], [3.177, 3.67, 20.571], [0.0, 1.835, 26.464], [0.0, 1.875, 28.593], [1.606, 0.905, 29.075], [1.68, 0.86, 25.736], [-1.577, 4.587, 26.431], [-1.548, 4.564, 28.418], [-0.0, 3.685, 29.077], [-0.0, 3.775, 25.731], [3.177, 1.824, 26.419], [3.177, 1.83, 28.393], [4.748, 0.905, 29.075], [4.674, 0.86, 25.736], [1.577, 4.587, 26.431], [1.548, 4.564, 28.418], [3.177, 3.669, 29.029], [3.177, 3.671, 25.808]]}, "run_times": ["r²SCAN+rVV10 relaxation of a strained layer in VASP, 2 runs (4 to 32 atoms): 126 to 2,051 s each on 16 vCPUs (AMD EPYC, Intel Xeon).", "r²SCAN and HSE06 levels of a strained layer in VASP, 2 runs (4 to 32 atoms): 84 to 4,394 s each on 16 vCPUs (AMD EPYC, Intel Xeon).", "r²SCAN levels of a strained layer, without and with spin–orbit coupling, in VASP, 2 runs (4 to 32 atoms): 33 to 2,656 s each on 16 vCPUs (AMD EPYC, Intel Xeon).", "r²SCAN relaxation of the superlattice in VASP, 2 runs (96 atoms): 2,019 to 2,056 s each on 60 vCPUs (AMD EPYC, Intel Xeon)."]}